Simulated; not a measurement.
{"formula": "K3Cu3P2", "space_group": "R-3m", "property": "Seebeck coefficient against doping and temperature", "of": {"carriers": "electrons"}, "method": {"name": "Boltzmann equation at a constant relaxation time, on HSE06's bands with spin–orbit coupling, as our own script fitted them to its levels and r²SCAN's", "program": "The DFT code and BoltzTraP2 26.3.1", "known_error": "In our only tests with gaps over 1 eV in r²SCAN, on three oxides and TiCoSb, whose gaps reach 2.2 eV, it fell short of all 14 measured coefficients, typically by a third."}, "notes": ["BoltzTraP2 interpolated the bands from 254 k-points that symmetry leaves distinct, and misses further points near the edges by about 1 meV.", "Each mass is that of one parabolic band with as many electrons and the same conductivity or Seebeck coefficient.", "The values without an axis are for grains of all orientations side by side.", "While one sign of carrier conducts, the coefficient depends on how the relaxation time changes with energy, and not on its length. The second set of values has scattering in proportion to the density of states, which in doped crystals missed measurements by more, nearly always falling short, and sometimes had the wrong sign.", "The highest power factor is sought among the dopings of 10¹⁷ to 10²¹ per cm³ that give the coefficient the carriers' own sign, and leave the Fermi level within 0.5 eV of the gap.", "Doping only moves the Fermi level in the static crystal's bands, which is crude at 10²¹ per cm³. Phonon drag and polarons are left out, and whether the crystal can be so doped or so heated isn't calculated.", "The remaining notes are on the crystal's structure and ground state.", "The gap in r²SCAN is typically 20 to 30% too narrow, by our tests."], "structure": {"cell": {"a": 5.674, "c": 19.913}, "sites": [["K", "3a", 0, 0, 0], ["K", "6c", 0, 0, 0.4084], ["Cu", "9d", 0.5, 0, 0.5], ["P", "6c", 0, 0, 0.243]], "relaxed_in": "r²SCAN", "starting_structure": "a measured one from the Crystallography Open Database"}, "values": {"net_doping_per_cm3": [1e+18, 1e+19, 1e+20, 1e+21], "seebeck_coefficient_microvolt_per_K": {"300 K": [-505, -309, -133, -43], "600 K": [-603, -405, -217, -82], "900 K": [-664, -466, -273, -112]}, "seebeck_coefficient_with_scattering_by_density_of_states_microvolt_per_K": {"300 K": [-454, -260, -93, -15], "600 K": [-542, -345, -159, -34], "900 K": [-596, -398, -206, -57]}, "seebeck_coefficient_by_axis_microvolt_per_K": {"a": {"300 K": [-506, -310, -133, -44], "600 K": [-604, -407, -219, -84], "900 K": [-666, -468, -276, -115]}, "c": {"300 K": [-504, -308, -131, -39], "600 K": [-598, -400, -211, -74], "900 K": [-655, -457, -264, -101]}}, "conductivity_over_relaxation_time_1e18_per_ohm_m_s": {"300 K": [0.065, 0.65, 6.4, 57], "600 K": [0.062, 0.62, 6.1, 55], "900 K": [0.059, 0.59, 5.8, 52]}, "conductivity_over_relaxation_time_by_axis_1e18_per_ohm_m_s": {"a": {"300 K": [0.075, 0.75, 7.4, 68], "600 K": [0.073, 0.73, 7.2, 66], "900 K": [0.07, 0.7, 6.9, 63]}, "c": {"300 K": [0.044, 0.44, 4.3, 34], "600 K": [0.041, 0.41, 4.0, 33], "900 K": [0.038, 0.38, 3.7, 31]}}, "fermi_level_above_the_conduction_band_bottom_eV": {"300 K": [-0.09, -0.02, 0.06, 0.28], "600 K": [-0.23, -0.11, 0.03, 0.27], "900 K": [-0.4, -0.22, -0.03, 0.25]}, "conductivity_mass_in_electron_masses": {"300 K": [0.44, 0.44, 0.44, 0.5], "600 K": [0.45, 0.45, 0.46, 0.51], "900 K": [0.48, 0.48, 0.48, 0.54]}, "seebeck_mass_in_electron_masses": {"300 K": [1.1, 1.1, 1.1, 1.5], "600 K": [1.2, 1.2, 1.2, 1.4], "900 K": [1.2, 1.2, 1.3, 1.4]}, "highest_power_factor_over_relaxation_time_1e10_W_per_m_K2_s": {"300 K": 11, "600 K": 38, "900 K": 68}, "doping_at_that_power_factor_per_cm3": {"300 K": 1e+20, "600 K": 6e+20, "900 K": 7e+20}, "seebeck_coefficient_at_that_power_factor_microvolt_per_K": {"300 K": -128, "600 K": -102, "900 K": -133}, "gap_of_these_bands_eV": 2.08}, "ground_state": {"method": "r²SCAN", "program": "dft", "energy_above_hull_meV_per_atom": 0, "magnetic_order": "none"}, "notes_on_the_results": {"notes": ["The bands are r²SCAN's, corrected by a fit to HSE06's own levels at 54 k-points. Near the edges the fit misses a point that is left out of it by about 8 meV, on average.", "The bands have a gap of 2.08 eV, against a gap of 1.44 eV in r²SCAN with spin–orbit coupling.", "Within 0.3 eV of their bottom, the conduction bands have minima at the zone-boundary point k = (0, 0.5, 1) (3 valleys) and at the zone-boundary point k = (0, 0, 1.5) (one valley, 0.17 eV higher). Here k is in the reciprocal axes of the conventional cell. Near the valence band's top the fit misses one of HSE06's own levels by 28 meV. Valleys with a barrier of under 15 meV between them count as one."]}, "run_times": {"this_property": ["r²SCAN+SOC single point with band energies, 5 runs (8 atoms, 4×4×4 k-mesh): from 10 s (bands at 32 k-points) to 33 s (bands at 102 k-points) on 16 vCPUs (Intel Xeon), summing to 93 s.", "r²SCAN+SOC single point with band energies (8 atoms, 4×4×4 k-mesh, bands at 5 k-points): 21 s on 4 vCPUs (Intel Xeon).", "Gaussian-process model of a hybrid's correction to the bands, 4 runs: 1 to 2 s each on 4 vCPUs (AMD EPYC), summing to 6 s.", "HSE06+SOC single point with band energies, 3 runs (8 atoms, 25 k-points, light settings): from 84 s to 2.9 min (both of those: bands at 15 k-points) on 16 vCPUs (Intel Xeon), summing to 6.5 min.", "BoltzTraP2, band interpolation and Boltzmann transport (8 atoms, 8 bands, 254 irreducible k-points): 5 s on 4 vCPUs (AMD EPYC).", "BoltzTraP2, band interpolation and search for valleys (8 atoms, 8 bands, 254 irreducible k-points): 3 s on 4 vCPUs (AMD EPYC).", "Together these used 2.2 vCPU-hours."]}}